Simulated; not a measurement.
{"formula": "LuVO4", "space_group": "I4_1/a", "property": "Seebeck coefficient against doping and temperature", "of": {"carriers": "electrons"}, "method": {"name": "Boltzmann equation at a constant relaxation time, on HSE06's bands with spin–orbit coupling, as our own script fitted them to its levels and r²SCAN's", "program": "The DFT code and BoltzTraP2 26.3.1"}, "notes": ["BoltzTraP2 interpolated the bands from 117 k-points that symmetry leaves distinct, and misses further points near the edges by about 1 meV.", "Each mass is that of one parabolic band with as many electrons and the same conductivity or Seebeck coefficient.", "The values without an axis are for grains of all orientations side by side.", "While one sign of carrier conducts, the coefficient depends on how the relaxation time changes with energy, and not on its length. The second set of values has scattering in proportion to the density of states, which in doped crystals missed measurements by more, nearly always falling short, and sometimes had the wrong sign.", "Doping only moves the Fermi level in the static crystal's bands, which is crude at 10²¹ per cm³. Phonon drag and polarons are left out, and whether the crystal can be so doped or so heated isn't calculated.", "The remaining notes are on the crystal's structure and ground state.", "A real form can lie above another if it is made at high pressure or temperature. DFT can also misrank two forms, as r²SCAN puts rutile above anatase, and hcp Co above bcc.", "In our tests on thirteen oxides of pentavalent V, the gap in r²SCAN was from 13% narrower than the measured one to 30% wider, and more often wider."], "caution": "Some of these results are doubtful; see the notes after them.", "structure": {"origin_choice": 2, "cell": {"a": 4.97, "c": 10.992}, "sites": [["Lu", "4a", 0, 0.25, 0.125], ["V", "4b", 0, 0.25, 0.625], ["O", "16f", 0.1502, 0.006, 0.2938]], "relaxed_in": "r²SCAN", "starting_structure": "a calculated one from the Materials Project"}, "values": {"net_doping_per_cm3": [1e+18, 1e+19, 1e+20, 1e+21], "seebeck_coefficient_microvolt_per_K": {"300 K": [-614, -416, -225, -81], "600 K": [-722, -524, -329, -159], "900 K": [-790, -592, -395, -210]}, "seebeck_coefficient_with_scattering_by_density_of_states_microvolt_per_K": {"300 K": [-554, -357, -170, -27], "600 K": [-646, -448, -252, -76], "900 K": [-707, -509, -312, -126]}, "seebeck_coefficient_by_axis_microvolt_per_K": {"a": {"300 K": [-615, -417, -226, -83], "600 K": [-724, -526, -331, -161], "900 K": [-792, -593, -396, -211]}, "c": {"300 K": [-606, -409, -217, -62], "600 K": [-703, -505, -309, -139], "900 K": [-778, -580, -384, -203]}}, "conductivity_over_relaxation_time_1e18_per_ohm_m_s": {"300 K": [0.012, 0.12, 1.1, 9.5], "600 K": [0.0093, 0.093, 0.91, 7.8], "900 K": [0.007, 0.07, 0.69, 6.1]}, "conductivity_over_relaxation_time_by_axis_1e18_per_ohm_m_s": {"a": {"300 K": [0.015, 0.15, 1.5, 13], "600 K": [0.012, 0.12, 1.2, 10], "900 K": [0.0093, 0.093, 0.92, 8.3]}, "c": {"300 K": [0.0045, 0.045, 0.44, 3.2], "600 K": [0.0032, 0.032, 0.31, 2.4], "900 K": [0.0022, 0.022, 0.22, 1.9]}}, "fermi_level_above_the_conduction_band_bottom_eV": {"300 K": [-0.12, -0.06, 0.01, 0.12], "600 K": [-0.31, -0.19, -0.06, 0.08], "900 K": [-0.52, -0.35, -0.17, 0.03]}, "conductivity_mass_in_electron_masses": {"300 K": [2.4, 2.4, 2.5, 3.0], "600 K": [3.0, 3.0, 3.1, 3.6], "900 K": [4.0, 4.0, 4.1, 4.6]}, "seebeck_mass_in_electron_masses": {"300 K": [2.5, 2.5, 2.6, 2.8], "600 K": [2.9, 2.9, 3.0, 3.3], "900 K": [3.3, 3.3, 3.3, 3.5]}, "highest_power_factor_over_relaxation_time_1e10_W_per_m_K2_s": {"300 K": 6.9, "600 K": 20, "900 K": 27}, "doping_at_that_power_factor_per_cm3": {"300 K": 3e+20, "600 K": 1e+21, "900 K": 1e+21}, "seebeck_coefficient_at_that_power_factor_microvolt_per_K": {"300 K": -137, "600 K": -159, "900 K": -210}, "gap_of_these_bands_eV": 4.17}, "ground_state": {"method": "r²SCAN", "program": "dft", "energy_above_hull_meV_per_atom": 21, "magnetic_order": "none"}, "notes_on_the_results": {"notes": ["The bands are r²SCAN's, corrected by a fit to HSE06's own levels at 38 k-points. Near the edges the fit misses a point that is left out of it by about 6 meV, on average.", "The bands have a gap of 4.17 eV, against a gap of 2.93 eV in r²SCAN with spin–orbit coupling.", "Within 0.3 eV of their bottom, the conduction bands have minima at Γ (one valley), at a point near k = (0.55, 0.38, 0.21) (one valley, 0.24 eV higher) and at the zone-boundary point k = (0.5, 0.5, 0) (2 valleys, 0.28 eV higher). Here k is in the reciprocal axes of the conventional cell. Valleys with a barrier of under 15 meV between them count as one.", "The highest power factor is sought among the dopings of 10¹⁷ to 10²¹ per cm³ that give the coefficient the carriers' own sign, and leave the Fermi level within 0.5 eV of the gap. At 600 and 900 K it is still rising at one of those limits.", "The remaining notes are on the crystal's structure and ground state.", "The crystal lies 21 meV per atom above another structure of this formula, a measured one (COD 9013518) in space group I4_1/amd."], "on_the_method": {"known_error": "In our only tests with gaps over 1 eV in r²SCAN, on three oxides and TiCoSb, whose gaps reach 2.2 eV, it fell short of all 14 measured coefficients, typically by a third."}}, "run_times": {"this_property": ["r²SCAN+SOC single point with band energies, 4 runs (12 atoms, 75 k-points): from 6 s (bands at 13 k-points) to 15 s (bands at 75 k-points) on 16 vCPUs, summing to 50 s.", "Gaussian-process model of a hybrid's correction to the bands, 3 runs: 1 to 2 s each on 4 vCPUs (AMD EPYC), summing to 4 s.", "HSE06+SOC single point with band energies, 2 runs (12 atoms, 32 k-points, light settings): 65 s (bands at 12 k-points) and 72 s (bands at 18 k-points) on 16 vCPUs (AMD EPYC).", "BoltzTraP2, band interpolation and Boltzmann transport (12 atoms, 10 bands, 117 irreducible k-points): 7 s on 4 vCPUs (AMD EPYC).", "BoltzTraP2, band interpolation and search for valleys (12 atoms, 10 bands, 117 irreducible k-points): 3 s on 4 vCPUs (AMD EPYC).", "Together these used 51 vCPU-minutes."]}}